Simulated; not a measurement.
{"formula": "Ba4AuBi2", "space_group": "R-3m", "property": "orbital make-up of the electronic states", "method": {"name": "r²SCAN+rVV10, with Löwdin's projections of the states", "program": "our DFT code", "known_error": "In our tests on 61 crystals, our DFT code and VASP agreed within 0.05 eV on a centre and 1 point on a share nine times in ten, but another choice of orbitals often changes a share by 10 to 60% of itself, and typically moves a centre by 0.1 eV, or by 0.3 for an early metal's d and 0.7 for a metal's p."}, "notes": ["Our DFT code projects the states on free atoms' orbitals, made orthogonal by Löwdin's method, and our own script averages over energy, so counts and shares are approximate.", "A shell's centre is the mean energy of the middle 80% of its filled states, over all its element's atoms, and its marks are the means around their 10% and 90% points. Its count includes its share of the bonds, so a formally empty shell has one too.", "Energies are from the Fermi level, and states are counted down to −12 eV, or −17 for Ba 5p, Bi 6s and Bi 6p. A shell may have gaps between its marks, so its centre is a mean and needn't be a level. Weight in a distant band can pull a mark far out, and the centre too.", "Densities of states are of both spins, and are converged to about 5%, except beside narrow peaks and in dips. Those at the Fermi level are averaged over about 0.1 eV, so beside a steep edge they take in its tail.", "The rest of the states lies in shells that aren't named, such as most elements' outer s, or in no orbital, as between the atoms. Most metals' empty p shells aren't projected on, so their neighbours' counts and shares take in part of that weight.", "The empty d shell of Ba is projected on for the shares, and not for the counts.", "The d shell of Ba is wide enough to take in part of the neighbours' states, so its weight at the Fermi level can be too high.", "These states are calculated without spin–orbit coupling, which would split Au 5d, Ba 5p and Bi 6p."], "values": {"filled_shells": {"Ba 5p": {"electrons_per_atom": 6.0, "centre_eV": -14.73, "lower_mark_eV": -15.1, "upper_mark_eV": -14.5}, "Au 5d": {"electrons_per_atom": 9.9, "centre_eV": -4.7, "lower_mark_eV": -4.8, "upper_mark_eV": -4.6}, "Bi 6s": {"electrons_per_atom": 1.8, "centre_eV": -10.66, "lower_mark_eV": -11.3, "upper_mark_eV": -10.6}, "Bi 6p": {"electrons_per_atom": 4.8, "centre_eV": -2.13, "lower_mark_eV": -3.2, "upper_mark_eV": -1.7}}, "states_at_the_fermi_level_per_eV_per_atom": 0.65, "mean_states_per_eV_per_atom_in_ranges_from_the_fermi_level": {"−1.5 to 0 eV": 0.1, "−0.3 to 0 eV": 0.48, "0 to 0.3 eV": 0.57, "0 to 1.5 eV": 1.04}, "shares_at_the_fermi_level_percent": {"Ba 5d": 78, "Bi 6s": 4, "Bi 6p": 3, "the rest": 14}, "states_at_the_fermi_level_per_eV_per_atom_of_its_element": {"Ba 5d": 0.89, "Au 5d": 0.014, "Bi 6s": 0.084, "Bi 6p": 0.077}}, "structure": {"cell": {"a": 5.877, "c": 28.832}, "sites": [["Ba", "6c", 0, 0, 0.1207], ["Ba", "6c", 0, 0, 0.3705], ["Au", "3a", 0, 0, 0], ["Bi", "6c", 0, 0, 0.246]], "relaxed_in": "r²SCAN+rVV10", "starting_structure": "a calculated one from the Alexandria database"}, "ground_state": {"method": "r²SCAN+rVV10", "program": "our DFT code", "energy_above_hull_meV_per_atom": 62, "magnetic_order": "none"}, "notes_on_the_results": {"notes": ["Within 1.5 eV of the Fermi level the density of states, per eV and atom and averaged over about 0.1 eV, is highest (1.58) at +1.10 eV. Unaveraged, it is under 0.002, as in a gap or a very light band, from about −1.28 to −0.28 eV."]}, "run_times": {"this_property": ["Our DFT code, r²SCAN+rVV10 single point with density of states, 2 runs (7 atoms, 7×7×7 k-mesh, 13×13×13 k-mesh for the density of states): 30 to 35 s each on 16 vCPUs (AMD EPYC).", "Of these, the runs added for the analysis of the shells (methods run: r²SCAN+rVV10) used 9.3 vCPU-minutes.", "Of these, the runs added for the analysis of the Fermi level (methods run: r²SCAN+rVV10) used 8.0 vCPU-minutes.", "A calculation may also rest on runs that weren't added for it."]}}